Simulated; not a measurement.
{"step": "MoCp2Cl2* → MoCp2Cl* + Cl*", "covered_by": "NH*, 16 in the cell, or 9.1 a nm²", "abbreviations": {"Cp": "cyclopentadienyl, C5H5"}, "face": "Mo(110)", "about": "Part of a network of reactions for the thermal atomic layer deposition of Mo on itself. The slab was cut from the crystal at rev-vdW-DF2's lattice (a = 3.149 Å), and is 6.7 Å thick, with its lowest 50% of atoms held. In rev-vdW-DF2's tests of this slab with Cl, CO and an adatom, a finer k-mesh than the energies' moved an energy of adsorption by up to 0.03 eV (1.5%), a wider cell (where the site was the same) by 0.02 eV (0.8%), and more held layers by 0.02 eV (0.9%), where the percentages are of those energies' mean size. ", "method": "Plane-wave PAW DFT in our DFT code. rev-vdW-DF2 made the structures and vibrations, from starts that learned potentials proposed, and r²SCAN+rVV10, optB88-vdW and RPBE are single points on those structures. optB88-vdW is close kin to rev-vdW-DF2, so their agreement shows little. RPBE has no dispersion, so it binds large fragments too weakly, to the slab and to each other. A star marks what is adsorbed. Energies are electronic, with no zero-point energy unless they say so. PET-MAD ran with D3 dispersion. The slab is Mo100, with its lowest 50 atoms held, in a cell of 1.75 nm² by 27.5 Å, with a dipole correction. Its k-mesh is 2×2 shifted for structures and 3×3 for energies, which are extrapolated from a Gaussian smearing of 0.2 eV. Each energy had a search for lower electronic states. rev-vdW-DF2's also tested for a magnet, and the other methods have spin only where it found one. In a bond or a structure the slab's atoms are marked (s) and the layer's (l), and z is from the slab's highest atom under the layer alone. Atoms count as bonded within 1.22 times the sum of their covalent radii plus 0.1 Å, and hollows of different stacking aren't told apart. Wavenumbers are with the slab held still, so by the reduced mass the stretch of a bond to one of its atoms is too low, by up to about half where that atom is much the lighter. The layer is held still too, so the stretch of a heavy atom's bond to one of its light atoms can be several times too low. The layer's copies are spectators, and whatever the equation names is added to them. Every structure has that same count, which stay whole on the slab but are arranged anew, and its energy is taken against the layer alone, as its own search arranged it, which needn't be the lowest way. What is added can squeeze the spectators into the rest of a small cell, which can cost more than on a wide face at this coverage. Only a metal atom that is added, bare or in a complex, may bond to spectators, and not if one of its ligands is their like. Any other bond to one counts as another species, and so as another step. Whether such a layer would form, or last at a process's temperature, isn't tested here. Each reactant and product is at its lowest found, in a cell of its own with the whole layer. But MoCp2Cl2* was sought by landing the free molecule, so a lower form may lie behind a barrier. A path may pass through such a form, and the values still count from the given one.", "the_layer_alone_in_rev-vdW-DF2": {"copies_by_their_bonds": {"N to 3 Mo": 11, "N to 4 Mo": 5}}, "search": "The learned potential PET-MAD began 18 scans and 40 guesses with the bonds half made, tried tops in 112 further arrangements of the spectators, and refined the lowest. A further search put DFT's top on the clean face among the spectators. DFT tried only the lowest few paths, and a lower one may exist. Moves between sites, of the spectators too, are taken to be faster than the step.", "known_errors": ["Against 15 barriers of small molecules on Ru, Rh, Ir and NiAl, derived from measurements (three are those of functionals that match molecular beams, one of them RPBE), the mean absolute error was 0.41 eV (46% of the mean size) in rev-vdW-DF2, 0.50 (55%) in r²SCAN+rVV10, 0.35 (39%) in optB88-vdW and 0.16 (18%) in RPBE. On average rev-vdW-DF2 put the 7 from the gas 0.56 eV (77%) too low, the 5 splittings on the surface 0.29 eV (31%) too low and the 3 recombinations 0.28 eV (22%) too high. In rev-vdW-DF2, 29 differences between them of over 0.2 eV (0.87 on average) were 58% off, and 86% had the right sign. So rev-vdW-DF2 missed our pass mark (0.2 eV and 25%, with differences under 50% off and 85% right in sign). RPBE met it. Trends between faces are barely tested. No measured case had a halogen, a precursor or a large ligand, or was on Mo or a silicide.", "In all 26 whole reactions that were checked against tabulated enthalpies (of metal halides, carbonyls and RuO₄), all four methods put the way from the gaseous precursor to the film too far uphill, by a mean 1.6 to 1.9 eV a molecule (47% to 57% of the mean size). Their spread doesn't show this error, and how it's shared among the steps is unknown.", "That check is of clean faces. Among spectators only two values were checked, water's binding among O on Ru and CO's barrier to burning among O on Rh (with 0.44 of a layer, against the measured 0.5), and the mean absolute error was 0.18 eV (20% of the mean size) in rev-vdW-DF2, 0.33 (37%) in r²SCAN+rVV10, 0.18 (21%) in optB88-vdW and 0.27 (30%) in RPBE. These are too few for a pass.", "A lower arrangement may exist. A fragment that is no step's reactant has seldom had such a start.", "Of 161 random states and tops on covered faces, a search twice as long from another seed found one lower by over 0.1 eV for 29 (18%), by 1.12 eV at most, and only a higher one for 25. It found one for 1 of the 2 that had none.", "In 14 random cases with no spin in the narrower cells, VASP's r²SCAN+rVV10 gave the saddles' heights over their two ends within 0.008 eV of this program's on average (1.0% of their mean size), and 0.04 eV at worst."], "outcome": "The top is a saddle that was converged on DFT's forces, with a negative curvature along its mode. DFT relaxations from its two sides gave the structures before and after it. Those could stop at 0.05 eV/Å, so either may be a shelf and no true minimum.", "top_above_the_reactants_eV": {"covered": {"rev-vdW-DF2": 0.07, "r²SCAN+rVV10": 0.03, "optB88-vdW": 0.07, "RPBE": 0.09, "range": "0.06 eV, of values near zero (0.04 eV without RPBE)"}, "clean": {"rev-vdW-DF2": 0.26, "r²SCAN+rVV10": 0.28, "optB88-vdW": 0.28, "RPBE": 0.29}}, "top_above_the_free_molecule_eV": {"covered": {"r²SCAN+rVV10": -1.9, "optB88-vdW": -1.59, "RPBE": 0.43, "signs": "differ, but only by RPBE's"}, "clean": {"rev-vdW-DF2": -3.02, "r²SCAN+rVV10": -3.32, "optB88-vdW": -2.81, "RPBE": -0.64}}, "rise_of_the_top_from_the_clean_face_eV": {"rev-vdW-DF2": 1.54, "r²SCAN+rVV10": 1.42, "optB88-vdW": 1.22, "RPBE": 1.07, "range": "0.47 eV, 36% of their mean size (0.32 eV without RPBE)", "signs": "agree"}, "rates": {"about": "By transition-state theory, at kT/h over the highest in free energy of the top and the two sides, with no tunnelling, diffusion or count of equivalent paths. Where two fragments meet, a constant is per site, and is to be multiplied by both coverages. The adsorbate's atoms vibrate harmonically on a rigid slab, with imaginary modes and those under 50 cm⁻¹ raised to that, which understates the entropy of what is loosely bound. They leave out the layer's own vibrations and the entropy of its arrangements. The products apart have no energy here, so no rise to them is counted.", "°C": [200, 300, 400], "forward": {"rev-vdW-DF2_zero_point_change_to_the_top_eV": 0.0, "rev-vdW-DF2_prefactor_over_the_top_at_300_°C_per_s": "6.6e+12", "log10_rate_constant_per_s": {"rev-vdW-DF2": [12.0, 12.2, 12.3], "r²SCAN+rVV10": [12.5, 12.6, 12.7], "optB88-vdW": [12.1, 12.2, 12.3], "RPBE": [11.8, 12.0, 12.2], "range": [0.7, 0.6, 0.5], "range_without_RPBE": [0.5, 0.4, 0.4]}}, "from_the_gas": {"about": "Of an ideal gas that is trapped at every collision, and then either leaves or takes this step, on 15 sites a nm². It assumes a free way to where the path begins, which may be a ready hole in the layer, so the real chance may be orders of magnitude lower.", "collisions_per_site_and_s_at_10_Pa": [4700.0, 4300.0, 3900.0], "log10_chance_per_collision_if_the_way_in_is_free": {"rev-vdW-DF2": [0.0, 0.0, 0.0], "r²SCAN+rVV10": [0.0, 0.0, 0.0], "optB88-vdW": [0.0, 0.0, 0.0], "RPBE": [-9.0, -8.1, -7.4], "range": [9.0, 8.1, 7.4], "range_without_RPBE": [0.0, 0.0, 0.0]}}}, "in_rev-vdW-DF2": {"apart": {"MoCp2Cl2*": "Cl to 3 Mo; Cl to 2 Mo"}, "along_the_path": {"before": {"eV_against_the_top_on_the_structures_mesh": -0.07, "parting_Mo1–Cl22_Å": 2.55, "bonded": "Cl to 3 Mo; Cl to 2 Mo"}, "top": {"eV_against_the_top_on_the_structures_mesh": 0.0, "parting_Mo1–Cl22_Å": 2.66, "bonded": "Cl to 3 Mo; Cl to 2 Mo"}, "after": {"eV_against_the_top_on_the_structures_mesh": -0.79, "parting_Mo1–Cl22_Å": 3.78, "bonded": "Cl to 3 Mo; Cl to 2 Mo"}}, "at_the_top": {"bonds_to_the_slab_Å": {"Cl22–Mo(s)": [2.61, 2.63, 2.74], "Cl23–Mo(s)": [2.67, 2.67]}, "own_bonds_Å": {"Mo1–C2": 2.68, "Mo1–C4": 2.67, "C2–C4": 1.4, "Mo1–C6": 2.37, "C4–C6": 1.43, "Mo1–C8": 2.21, "C6–C8": 1.43, "Mo1–C10": 2.35, "C2–C10": 1.43, "C8–C10": 1.44, "Mo1–C12": 2.36, "Mo1–C14": 2.37, "C12–C14": 1.42, "Mo1–C16": 2.28, "C14–C16": 1.43, "Mo1–C18": 2.24, "C16–C18": 1.44, "Mo1–C20": 2.27, "C12–C20": 1.43, "C18–C20": 1.44, "Mo1–Cl22": 2.66, "Mo1–Cl23": 2.56}, "bader_charge_e": -0.81, "bader_charges_e": {"Mo1": 1.28, "C2": -0.06, "C4": -0.07, "C6": -0.16, "C8": -0.2, "C10": -0.15, "C12": -0.12, "C14": -0.11, "C16": -0.14, "C18": -0.14, "C20": -0.15, "Cl22": -0.64, "Cl23": -0.62}, "work_function_eV": {"the_layer_alone": 3.08, "with_it": 2.77}, "moment_of_the_cell_μB": 0.89, "wavenumbers_cm-1": "253i 38 48 61 71 74 84 91 117 133 153 170 175 185 196 211 273 301 310 334 355 515 563 573 594 743 760 765 781 782 793 803 807 813 819 849 850 867 869 977 988 990 993 1035 1038 1046 1053 1097 1103 1238 1241 1317 1326 1329 1347 1399 1403 1406 1417 3001 3112 3114 3123 3126 3132 3139 3140 3142 3158", "to_the_nearest_spectators_Å": ["H13–H(l) 2.20", "H13–H(l) 2.26", "C8–H(l) 2.73"]}}, "notes": ["MoCp2Cl2* is bound differently on the clean face (Mo to 1 Mo; C to 2 Mo (×2); C to 1 Mo (×3); H to 1 Mo; Cl to 2 Mo; Cl to 1 Mo), so the two faces' values are of unlike states.", "The two faces' tops are bound in unlike ways, so their difference includes a change of path.", "In RPBE the reactant lies above the free molecule at this structure, so barriers and rates from that state mean little there."], "doubts": ["The barrier to getting through the layer from the gas has no estimate here, and may be what limits this step.", "Some of these results are doubtful; see the notes after them."], "notes_on_the_results": {"doubts": ["In rev-vdW-DF2 1 of 6 starts of MoCp2Cl2* didn't stay as they were. The lowest of those became MoH(cyclo[CCHCHCHCH])CpCl2*, 0.14 eV below the given state, which may be short-lived.", "In rev-vdW-DF2 1 of 5 starts of MoCp2Cl2* on the clean face didn't stay as they were. The lowest of those became Mo(cyclo[CCHCHCHCH])CpCl* + Cl* + H*, 3.15 eV below the given state, which may be short-lived.", "On PET-MAD 28 of 64 starts of MoCp2Cl2* on the clean face broke up, so it may split as it lands. Its state is only the lowest that stayed whole."]}, "run_times": ["a search for a fragment's layers with the learned potential PET-MAD (158 atoms): 1,638 s on 16 vCPUs (AMD EPYC).", "anneals by molecular dynamics, and relaxations with a learned potential, and not DFT (132 atoms): 91 s on one shared H100.", "relaxations with a learned potential, and not DFT (132 atoms): 2 s on one shared H100.", "rev-vdW-DF2 relaxation of a slab in our DFT code, 5 runs (132 atoms): 108 to 272 s each on 16 vCPUs (AMD EPYC, Intel Xeon).", "rev-vdW-DF2 single point on a slab in our DFT code, with a search for lower electronic states, 2 runs (132 atoms): 95 to 400 s each on 16 vCPUs (AMD EPYC).", "a search for a fragment's poses with the learned potential PET-MAD (123 atoms): 696 s on 16 vCPUs (AMD EPYC).", "a search for a step's saddles with the learned potential PET-MAD, 3 runs (123 to 155 atoms): 1,847 to 2,912 s each on 16 vCPUs (AMD EPYC, Intel Xeon).", "a search for a fragment's poses among spectators with the learned potential PET-MAD (155 atoms): 644 s on 16 vCPUs (AMD EPYC).", "rev-vdW-DF2 search for a saddle and its ends in our DFT code, with the learned potential PET-MAD choosing the steps, 2 runs (155 atoms): 2,396 to 5,071 s each on 16 vCPUs (AMD EPYC).", "a run of our DFT code that needed more memory (132 atoms): 400 s on 16 vCPUs (AMD EPYC).", "rev-vdW-DF2 single point on a slab in our DFT code, with a search for lower electronic states, 2 runs (132 to 155 atoms): 293 to 460 s each on 32 vCPUs (AMD EPYC, Intel Xeon).", "r²SCAN+rVV10 single point on a slab in our DFT code, with a search for lower electronic states (132 atoms): 609 s on 16 vCPUs (AMD EPYC).", "optB88-vdW single point on a slab in our DFT code, with a search for lower electronic states (132 atoms): 213 s on 16 vCPUs (AMD EPYC).", "RPBE single point on a slab in our DFT code, with a search for lower electronic states (132 atoms): 140 s on 16 vCPUs (AMD EPYC).", "r²SCAN+rVV10 single point on a slab in our DFT code, with a search for lower electronic states (155 atoms): 362 s on 32 vCPUs (AMD EPYC).", "optB88-vdW single point on a slab in our DFT code, with a search for lower electronic states (155 atoms): 252 s on 32 vCPUs (AMD EPYC).", "RPBE single point on a slab in our DFT code, with a search for lower electronic states (155 atoms): 215 s on 32 vCPUs (AMD EPYC).", "rev-vdW-DF2 force constants of an adsorbate by finite differences in our DFT code, 4 runs (155 atoms): 3,033 to 8,516 s each on 16 vCPUs (AMD EPYC, Intel Xeon)."]}